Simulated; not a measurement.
{"formula": "Pu2BrCl4", "space_group": "R-3m", "property": "Bader charges", "method": {"name": "r²SCAN+U (U = 1 eV on Pu), with Bader's analysis of the density", "program": "our DFT code", "known_error": "In our tests on over 100 crystals, our DFT code's and VASP's mean charges of an element differed by 0.01 e in the median, and by about 0.3 e at most, in perchlorates, where our DFT code's match a calculation with all the electrons."}, "notes": ["A Bader charge is not an oxidation state: in a salt it's usually smaller, and in an alloy it also counts how the atoms share the space.", "Our own script averages the atoms' charges, and gives any maximum of the density on a bond between two like atoms of a non-metal or metalloid to those atoms.", "Electrons between the atoms, as in an electride, count as an atom's unless the density has a maximum there.", "The values leave out spin–orbit coupling.", "The remaining notes are on the crystal's structure and ground state.", "In our tests, r²SCAN+U put plutonium's dihalides, Pu₂Cl₅ and Pu₂Br₅ 40 to 110 meV per atom below mixtures of the metal and the trihalide. That is doubtful, since a study of the phase diagram of Pu and PuCl₃ found no lower chloride (Los Alamos report LADC-5728).", "The ground state's moments on plutonium are the spins alone, without the orbital moments that spin–orbit coupling brings. The real moments on plutonium, and their order, may be quite different, and in many such metals they vanish.", "r²SCAN+U can choose the wrong magnetic order, or give one to a crystal that really has none."], "caution": "The crystal's structure or ground state is in some doubt; see the notes after the results.", "structure": {"cell": {"a": 4.936, "c": 29.543}, "sites": [["Pu", "6c", 0, 0, 0.0985], ["Br", "3a", 0, 0, 0], ["Cl", "6c", 0, 0, 0.1984], ["Cl", "6c", 0, 0, 0.4127]], "relaxed_in": "r²SCAN+U (U = 1 eV on Pu)", "starting_structure": "a calculated one from the Alexandria database"}, "values": {"mean_charges_e": {"Pu": 1.85, "Br": -0.69, "Cl": -0.75}, "mean_basin_volumes_Å3": {"Pu": 22.2, "Br": 42.0, "Cl": 28.8}}, "ground_state": {"method": "r²SCAN+U", "program": "our DFT code", "energy_above_hull_meV_per_atom": 51, "magnetic_order": "ferromagnetic", "kind_of_order_is_decided_in_this_method": false}, "notes_on_the_results": {"notes": ["The basins leave out 3% of the cell, where the density is under 0.001 electrons per bohr³.", "The remaining notes are on the crystal's structure and ground state.", "The magnetic order is undecided, since the lowest states are too close to rank with confidence.", "The crystal comes out as a metal with its U, which suits insulators: a U favours moments, and an order of charges or orbitals that would open a gap can be missed."]}, "run_times": {"this_property": ["Our DFT code, r²SCAN+U single point with Bader charges (7 atoms, 400 k-points, spin-polarised): 88 s on 4 vCPUs (Intel Xeon)."]}}